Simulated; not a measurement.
{"formula": "CaIr2", "space_group": "P6_3/mmc", "property": "band gap", "method": {"name": "HSE06, without phonons or spin–orbit coupling", "program": "dft", "known_error": "In our tests HSE06 closed several narrow gaps, of up to 0.3 eV, and an optical one of 0.75 eV. A zero can also be false where the real crystal has a lower symmetry."}, "caution": "The crystal's structure or ground state is in some doubt; see the notes after the results.", "values": {"band_gap_eV": 0.0, "band_gap_with_spin_orbit_eV": null}, "measured": ["Measured on CaIr2 (Fd-3m): band gap 0 eV (a metal, no gap).", "Measured on CaIr2 (C15, Fd-3m): band gap 0 eV (a metal, no gap)."], "structure": {"cell": {"a": 5.304, "c": 8.713}, "sites": [["Ca", "4f", "1/3", "2/3", 0.0687], ["Ir", "2a", 0, 0, 0], ["Ir", "6h", 0.8298, 0.6596, 0.25]], "relaxed_in": "r²SCAN", "starting_structure": "a calculated one from the Open Quantum Materials Database"}, "ground_state": {"method": "r²SCAN", "program": "dft", "energy_above_hull_meV_per_atom": 0, "band_gap_eV": 0.0, "band_gap_with_spin_orbit_eV": 0.0, "magnetic_order": "none"}, "notes_on_the_results": {"notes": ["HSE06 with spin–orbit coupling wasn't run, since so plain a metal would have no gap with it either.", "The remaining notes are on the crystal's structure and ground state.", "Learned potentials relaxed some other structures of this formula and put them higher, and DFT didn't calculate them, so one may still be lower."]}, "run_times": {"this_property": ["HSE06 single point with band energies (12 atoms, 75 k-points, bands at 7 k-points): 34 s on 16 vCPUs (AMD EPYC)."]}}